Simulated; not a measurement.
{"formula": "Na3Sr2YbBi3", "space_group": "Amm2", "property": "optical response and colour of a metal", "method": {"name": "r²SCAN+rVV10", "program": "dft", "known_error": "In our tests on 21 metals, its reflectance near 633 nm missed the measured one by 4 percentage points in the median, but by 19 to 28 in copper, TiN and AuAl₂, and in an earlier test by 38 in VN."}, "notes": ["The spectrum is that of independent particles, without local fields or spin–orbit coupling. The free electrons' damping isn't calculated, but taken as 0.1 eV. The transitions between bands are smeared by 0.1 eV, and their lifetimes, which would smooth peaks and dips, are left out.", "A reflectance is a flat surface's at normal incidence, and the colour is that of its mirror reflection in daylight. They and ε are means over polarisations. The film is free-standing and has that mean ε, and the sunlight is AM1.5G. The sphere is far smaller than the wavelength, and a value for a range is a mean over photon energy.", "Correlation, which makes the electrons of a narrow f band heavier, is left out, so the real plasma energies are probably lower. r²SCAN+rVV10 misplaces the f levels of Yb, so the transitions from or to them are unreliable.", "The remaining notes are on the crystal's structure and ground state.", "r²SCAN binds trivalent Yb too weakly, by about 0.6 eV for each Yb atom beyond its usual error, and divalent YbCl₂ by 0.4, in our tests against measurement."], "caution": "Some of these results are doubtful; see the notes after them.", "values": {"unscreened_plasma_energy_of_free_electrons_eV": null, "polarisation_of_plasmon_and_onset": "none, as they are those of the mean ε", "lowest_plasmon_eV": null, "interband_onset_eV": null, "reflectance_percent": {"450 nm": 45, "550 nm": 42, "633 nm": 37, "650 nm": 36}, "permittivity_at_633_nm": {"ε1": 16, "ε2": 4.3}, "interband_ε2": {"0.5 eV": 2.6, "0.75 eV": 2.1, "1 eV": 2.3, "1.25 eV": 1.7, "1.5 eV": 1.9, "2 eV": 4.7, "3 eV": 18, "5 eV": 5.3}, "colour_CIELAB": {"L*": 70, "a*": -2, "b*": -4, "C*": 5}, "sunlight_absorbed_by_an_opaque_piece_percent": 64, "daylight_through_a_10_nm_film_percent": 34, "width_of_hyperbolic_range_eV": 0.0, "absorption_of_a_small_sphere_in_water_um2_per_um3": {"400 to 700 nm": 7.0, "700 to 1350 nm": 1.2}, "mean_interband_ε2_from_800_to_2500_nm": 2.0}, "structure": {"cell": {"a": 4.866, "b": 14.086, "c": 8.323}, "sites": [["Na", "2a", 0, 0, 0], ["Na", "4d", 0, 0.1212, 0.3603], ["Sr", "4e", 0.5, 0.21, 0.0256], ["Yb", "2b", 0.5, 0, 0.6486], ["Bi", "2b", 0.5, 0, 0.2501], ["Bi", "4d", 0, 0.1604, 0.7351]], "relaxed_in": "r²SCAN+rVV10", "starting_structure": "a calculated one from the Open Quantum Materials Database"}, "ground_state": {"method": "r²SCAN+rVV10", "program": "dft", "energy_above_hull_meV_per_atom": 17, "magnetic_order": "none"}, "notes_on_the_results": {"notes": ["In this method it is a semimetal, whose few free carriers depend on how the Fermi level is smeared. Their plasma energy comes out about 0.5 eV (0.7 along a, 0.4 along b and 0.4 along c), which is too rough to count as a value, and the plasmon gets none either.", "Up to 8 eV, the mean ε₂ of the transitions between bands has a local peak of 18 at 3.1 eV. It is already over 1 at 0.3 eV, the lowest energy that is looked at, so no onset is given.", "The absorption of a small sphere of it in water has no strong, clear peak between 0.5 and 5 eV, but rises to 102 μm² per μm³ by 5 eV. The sphere's plasmon needs ε₁ near −3.5 and a small ε₂.", "From 3.13 eV to 3.54 eV, ε₁ is negative for one polarisation and positive for another. But to count as hyperbolic it has to be larger in size than ε₂ in both, and no such range is 0.05 eV wide. Within that stretch it comes nearest at 3.36 eV, where ε is 4.5 + 17i along a, −2.6 + 14i along b and −2.4 + 15i along c.", "The remaining notes are on the crystal's structure and ground state.", "r²SCAN puts ytterbium's filled 4f states too high, which often closes a gap. In that functional the crystal's electrons nearly fill whole bands, so the real one may well be a semiconductor.", "Spin–orbit coupling takes the ground state's density of states at the Fermi level from 0.09 to 4.47 per eV per atom. So large a change may come from a sharp peak, and is then unreliable."]}, "run_times": {"this_property": ["r²SCAN+rVV10 single point with independent-particle optics (9 atoms, 224 k-points, 112-point k-mesh for the optics, 151 bands, k·p interpolation between the k-points): 4.3 min on 4 vCPUs (Intel Xeon)."]}}